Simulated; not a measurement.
{"formula": "Ba2NiPdO5", "space_group": "Cmc2_1", "property": "magnetic moments under pressure", "method": {"name": "r²SCAN+U (U = 2.4 eV on Ni), from cells of slightly less and more volume with the shape and atoms relaxed, at 0 K", "program": "dft", "known_error": "In our tests of r²SCAN on three strongly magnetic metals, the net moment's fall with pressure was within 12% of the measured one in two of them, but three times too small in YFe₂, and in 29 crystals whose d ln m/d ln V was 1 or more, another meta-GGA found no magnetic order in half, and typically differed by a factor of two in the rest."}, "notes": ["The remaining notes are on the crystal's structure and ground state.", "r²SCAN+U can choose the wrong magnetic order, or give one to a crystal that really has none."], "caution": "The crystal's structure or ground state is in some doubt; see the notes after the results.", "structure": {"cell": {"a": 3.469, "b": 14.97, "c": 10.446}, "sites": [["Ba", "4a", 0, 0.1145, 0], ["Ba", "4a", 0, 0.1295, 0.3822], ["Ni", "4a", 0, 0.4382, 0.2334], ["Pd", "4a", 0, 0.2104, 0.6728], ["O", "4a", 0, 0.0718, 0.658], ["O", "4a", 0, 0.2875, 0.0552], ["O", "4a", 0, 0.3087, 0.2934], ["O", "4a", 0, 0.3434, 0.6874], ["O", "4a", 0, 0.4966, 0.3917]], "relaxed_in": "r²SCAN+U (U = 2.4 eV on Ni)", "starting_structure": "a calculated one from the Alexandria database"}, "values": {"log_moment_slope_with_log_volume": 0.18, "hydrostatic_bulk_modulus_GPa": 80.7}, "ground_state": {"method": "r²SCAN+U", "program": "dft", "energy_above_hull_meV_per_atom": 168, "magnetic_order": "ferromagnetic", "kind_of_order_is_decided_in_this_method": false}, "notes_on_the_results": {"notes": ["With 2% less and more volume (steps of 0.02 in ln V), and the shape and atoms relaxed, in the same magnetic order, the pressure changes by +1.70 and −1.53 GPa, which is a bulk modulus of 80.7 GPa. Each 1% of volume changes a by 0.17%, b by 0.61% and c by 0.22%.", "The integral of the spin density's size, which is 0.30 μB per atom, changes by −0.36% when squeezed and by +0.35% when stretched, so d ln m/d ln V is 0.18. The net moment changes by −0.007 and +0.007 μB per formula unit.", "The remaining notes are on the crystal's structure and ground state.", "The magnetic order is undecided, since the lowest states are too close to rank with confidence.", "The crystal comes out as a metal with its U, which suits insulators: a U favours moments, and an order of charges or orbitals that would open a gap can be missed."]}, "run_times": {"this_property": ["r²SCAN+U relaxation in a fixed cell, 6 runs (18 atoms, 432 k-points, spin-polarised): from 77 s (3 steps) to 2.5 min (5 steps) on 16 vCPUs (AMD EPYC), summing to 11 min."]}}